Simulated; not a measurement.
{"series": "Ions by the loss of O from Mn(O)X2, in the gas", "what_changes": "the ligand X", "about": "These values are gathered from the members' own records, and the series may have further members that aren't given here. A pair of members is compared in the methods that have both. The methods disagree on it if two put it in opposite orders, each by more than any stated margin, and it's otherwise too close to tell if one is within that margin. Signs are counted likewise. A percentage is null where the mean size is within the margin. Agreement between methods doesn't show that they're right.", "quantities": [{"quantity": "the threshold at 0 K of dissociative attachment, with the electron on what is lost, in eV", "methods_and_checks": ["A threshold is the least energy that an electron has to bring for the parts at rest, with no barrier or resonance calculated, and a negative one means that the step gives out energy. Single points in PySCF, in a triple-zeta basis with diffuse functions (quadruple zeta for CCSD(T)), on ωB97X-D3(BJ) structures, with a shared spin–orbit shift and, unless the value is vertical, zero-point energy. A member may never have been made. Each ion has the lowest form that any start reached. Other isomers weren't searched for, and may lie lower. Thresholds of attachment aren't checked against measurements."], "members": [{"member": "e⁻ + MnOF2 → MnF2 + O⁻ (X = F)", "note": "CCSD(T) is unsure, since its triples move it by 0.90 eV for this value. The double hybrid lies 0.68 eV outside the other functionals' range for this value. Either side may be wrong, as where one determinant describes a species badly. Its own record has more doubts.", "ωB97M-V": 0.98, "PBE0-D3(BJ)": 1.17, "r²SCAN-D4": 2.03, "B2GP-PLYP-D3(BJ)": 0.3, "CCSD(T)": 1.24}, {"member": "e⁻ + MnOCl2 → MnCl2 + O⁻ (X = Cl)", "note": "CCSD(T) is unsure, since its triples move it by 0.91 eV for this value. In the reference determinant of CCSD(T), MnOCl2 is a mixture of spins (⟨S²⟩ is 4.33, against 3.75 for a pure quartet), which makes CCSD(T) and B2GP-PLYP-D3(BJ) less sure.", "ωB97M-V": 0.67, "PBE0-D3(BJ)": 0.92, "r²SCAN-D4": 1.8, "B2GP-PLYP-D3(BJ)": 0.21, "CCSD(T)": 1.0}, {"member": "e⁻ + MnOBr2 → MnBr2 + O⁻ (X = Br)", "note": "ωB97M-V is 0.35 eV from CCSD(T) for this value, so the main value is unsure. CCSD(T) is unsure, since its triples move it by 0.91 eV for this value. Its own record has more doubts.", "ωB97M-V": 0.65, "PBE0-D3(BJ)": 0.92, "r²SCAN-D4": 1.82, "B2GP-PLYP-D3(BJ)": 0.24, "CCSD(T)": 1.0}, {"member": "e⁻ + MnO(OH)2 → Mn(OH)2 + O⁻ (X = OH, hydroxo)", "note": "CCSD(T) is unsure, since its triples move it by 0.96 eV for this value. In the reference determinant of CCSD(T), MnO(OH)2 is a mixture of spins (⟨S²⟩ is 4.18, against 3.75 for a pure quartet), which makes CCSD(T) and B2GP-PLYP-D3(BJ) less sure.", "ωB97M-V": 1.4, "PBE0-D3(BJ)": 1.62, "r²SCAN-D4": 2.48, "B2GP-PLYP-D3(BJ)": 0.8, "CCSD(T)": 1.68}], "agreement": {"margin": 0.05, "all methods": {"on_each_member's_sign": {"agree": 4, "disagree": 0}, "on_each_pair's_order": {"agree": 5, "disagree": 0, "too_close_to_tell": 1}}, "PBE0-D3(BJ) against ωB97M-V": {"on_each_member's_sign": {"agree": 4, "disagree": 0}, "on_each_pair's_order": {"agree": 5, "disagree": 0, "too_close_to_tell": 1}, "mean_difference": 0.233, "mean_absolute_difference_as_percent_of_the_mean_size": 25.1, "mean_absolute_difference_in_changes_between_members_as_percent_of_their_mean_size": 10.5}, "r²SCAN-D4 against ωB97M-V": {"on_each_member's_sign": {"agree": 4, "disagree": 0}, "on_each_pair's_order": {"agree": 5, "disagree": 0, "too_close_to_tell": 1}, "mean_difference": 1.11, "mean_absolute_difference_as_percent_of_the_mean_size": 119.7, "mean_absolute_difference_in_changes_between_members_as_percent_of_their_mean_size": 16.0}, "B2GP-PLYP-D3(BJ) against ωB97M-V": {"on_each_member's_sign": {"agree": 4, "disagree": 0}, "on_each_pair's_order": {"agree": 5, "disagree": 0, "too_close_to_tell": 1}, "mean_difference": -0.537, "mean_absolute_difference_as_percent_of_the_mean_size": 58.1, "mean_absolute_difference_in_changes_between_members_as_percent_of_their_mean_size": 37.1}, "CCSD(T) against ωB97M-V": {"on_each_member's_sign": {"agree": 4, "disagree": 0}, "on_each_pair's_order": {"agree": 5, "disagree": 0, "too_close_to_tell": 1}, "mean_difference": 0.305, "mean_absolute_difference_as_percent_of_the_mean_size": 33.0, "mean_absolute_difference_in_changes_between_members_as_percent_of_their_mean_size": 12.5}}}, {"quantity": "the threshold at 0 K of dissociative ionisation, in eV", "methods_and_checks": ["A threshold is the least energy that an electron has to bring for the parts at rest, with no barrier or resonance calculated, and a negative one means that the step gives out energy. Single points in PySCF, in a triple-zeta basis with diffuse functions (quadruple zeta for CCSD(T)), on ωB97X-D3(BJ) structures, with a shared spin–orbit shift and, unless the value is vertical, zero-point energy. A member may never have been made. Each ion has the lowest form that any start reached. Other isomers weren't searched for, and may lie lower. The check that follows covers only the members that are marked as within it. On 16 measured thresholds of dissociative ionisation (of halomethanes, three hydrides and three carbonyls), ωB97M-V is off by a mean of 0.25 eV (2.1%), which passes the limit of 3% that was set beforehand, as do its trends."], "members": [{"member": "e⁻ + MnOF2 → MnF2⁺ + O + 2 e⁻ (X = F)", "note": "ωB97M-V is 0.39 eV from CCSD(T) for this value, so the main value is unsure. CCSD(T) is unsure, since its triples move it by 0.66 eV for this value. Its own record has more doubts.", "ωB97M-V": 13.57, "PBE0-D3(BJ)": 13.61, "r²SCAN-D4": 14.2, "B2GP-PLYP-D3(BJ)": 12.99, "CCSD(T)": 13.97}, {"member": "e⁻ + MnOCl2 → MnCl2⁺ + O + 2 e⁻ (X = Cl)", "note": "ωB97M-V is 0.36 eV from CCSD(T) for this value, so the main value is unsure. CCSD(T) is unsure, since its triples move it by 0.77 eV for this value. Its own record has more doubts.", "ωB97M-V": 12.9, "PBE0-D3(BJ)": 12.88, "r²SCAN-D4": 13.53, "B2GP-PLYP-D3(BJ)": 12.55, "CCSD(T)": 13.25}, {"member": "e⁻ + MnOBr2 → MnBr2⁺ + O + 2 e⁻ (X = Br)", "note": "ωB97M-V is 0.41 eV from CCSD(T) for this value, so the main value is unsure. CCSD(T) is unsure, since its triples move it by 1.01 eV for this value. Its own record has more doubts.", "ωB97M-V": 12.4, "PBE0-D3(BJ)": 12.43, "r²SCAN-D4": 13.37, "B2GP-PLYP-D3(BJ)": 11.94, "CCSD(T)": 12.81}, {"member": "e⁻ + MnO(OH)2 → Mn(OH)2⁺ + O + 2 e⁻ (X = OH, hydroxo)", "note": "ωB97M-V is 0.36 eV from CCSD(T) for this value, so the main value is unsure. CCSD(T) is unsure, since its triples move it by 0.76 eV for this value. Its own record has more doubts.", "ωB97M-V": 12.13, "PBE0-D3(BJ)": 12.15, "r²SCAN-D4": 12.77, "B2GP-PLYP-D3(BJ)": 11.62, "CCSD(T)": 12.49}], "agreement": {"margin": 0.05, "all methods": {"on_each_member's_sign": {"agree": 4, "disagree": 0}, "on_each_pair's_order": {"agree": 6, "disagree": 0}}, "PBE0-D3(BJ) against ωB97M-V": {"on_each_member's_sign": {"agree": 4, "disagree": 0}, "on_each_pair's_order": {"agree": 6, "disagree": 0}, "mean_difference": 0.0175, "mean_absolute_difference_as_percent_of_the_mean_size": 0.2, "mean_absolute_difference_in_changes_between_members_as_percent_of_their_mean_size": 3.9}, "r²SCAN-D4 against ωB97M-V": {"on_each_member's_sign": {"agree": 4, "disagree": 0}, "on_each_pair's_order": {"agree": 6, "disagree": 0}, "mean_difference": 0.717, "mean_absolute_difference_as_percent_of_the_mean_size": 5.6, "mean_absolute_difference_in_changes_between_members_as_percent_of_their_mean_size": 21.4}, "B2GP-PLYP-D3(BJ) against ωB97M-V": {"on_each_member's_sign": {"agree": 4, "disagree": 0}, "on_each_pair's_order": {"agree": 6, "disagree": 0}, "mean_difference": -0.475, "mean_absolute_difference_as_percent_of_the_mean_size": 3.7, "mean_absolute_difference_in_changes_between_members_as_percent_of_their_mean_size": 15.4}, "CCSD(T) against ωB97M-V": {"on_each_member's_sign": {"agree": 4, "disagree": 0}, "on_each_pair's_order": {"agree": 6, "disagree": 0}, "mean_difference": 0.38, "mean_absolute_difference_as_percent_of_the_mean_size": 3.0, "mean_absolute_difference_in_changes_between_members_as_percent_of_their_mean_size": 4.6}}}, {"quantity": "the threshold at 0 K of dissociative attachment, with the electron on what remains, in eV", "methods_and_checks": ["A threshold is the least energy that an electron has to bring for the parts at rest, with no barrier or resonance calculated, and a negative one means that the step gives out energy. Single points in PySCF, in a triple-zeta basis with diffuse functions (quadruple zeta for CCSD(T)), on ωB97X-D3(BJ) structures, with a shared spin–orbit shift and, unless the value is vertical, zero-point energy. A member may never have been made. Each ion has the lowest form that any start reached. Other isomers weren't searched for, and may lie lower. Thresholds of attachment aren't checked against measurements."], "members": [{"member": "e⁻ + MnOF2 → MnF2⁻ + O (X = F)", "note": "ωB97M-V is 0.43 eV from CCSD(T) for this value, so the main value is unsure. CCSD(T) is unsure, since its triples move it by 0.91 eV for this value. Its own record has more doubts.", "ωB97M-V": 1.21, "PBE0-D3(BJ)": 1.56, "r²SCAN-D4": 2.53, "B2GP-PLYP-D3(BJ)": 0.74, "CCSD(T)": 1.63}, {"member": "e⁻ + MnOCl2 → MnCl2⁻ + O (X = Cl)", "note": "ωB97M-V is 0.52 eV from CCSD(T) for this value, so the main value is unsure. CCSD(T) is unsure, since its triples move it by 0.89 eV for this value. Its own record has more doubts.", "ωB97M-V": 0.52, "PBE0-D3(BJ)": 0.96, "r²SCAN-D4": 1.96, "B2GP-PLYP-D3(BJ)": 0.31, "CCSD(T)": 1.04}, {"member": "e⁻ + MnOBr2 → MnBr2⁻ + O (X = Br)", "note": "ωB97M-V is 0.54 eV from CCSD(T) for this value, so the main value is unsure. CCSD(T) is unsure, since its triples move it by 0.90 eV for this value. Its own record has more doubts.", "ωB97M-V": 0.41, "PBE0-D3(BJ)": 0.88, "r²SCAN-D4": 1.9, "B2GP-PLYP-D3(BJ)": 0.26, "CCSD(T)": 0.96}, {"member": "e⁻ + MnO(OH)2 → Mn(OH)2⁻ + O (X = OH, hydroxo)", "note": "ωB97M-V is 0.38 eV from CCSD(T) for this value, so the main value is unsure. CCSD(T) is unsure, since its triples move it by 0.95 eV for this value. Its own record has more doubts.", "ωB97M-V": 2.01, "PBE0-D3(BJ)": 2.32, "r²SCAN-D4": 3.27, "B2GP-PLYP-D3(BJ)": 1.58, "CCSD(T)": 2.39}], "agreement": {"margin": 0.05, "all methods": {"on_each_member's_sign": {"agree": 4, "disagree": 0}, "on_each_pair's_order": {"agree": 5, "disagree": 0, "too_close_to_tell": 1}}, "PBE0-D3(BJ) against ωB97M-V": {"on_each_member's_sign": {"agree": 4, "disagree": 0}, "on_each_pair's_order": {"agree": 6, "disagree": 0}, "mean_difference": 0.393, "mean_absolute_difference_as_percent_of_the_mean_size": 37.8, "mean_absolute_difference_in_changes_between_members_as_percent_of_their_mean_size": 10.4}, "r²SCAN-D4 against ωB97M-V": {"on_each_member's_sign": {"agree": 4, "disagree": 0}, "on_each_pair's_order": {"agree": 6, "disagree": 0}, "mean_difference": 1.38, "mean_absolute_difference_as_percent_of_the_mean_size": 132.8, "mean_absolute_difference_in_changes_between_members_as_percent_of_their_mean_size": 14.8}, "B2GP-PLYP-D3(BJ) against ωB97M-V": {"on_each_member's_sign": {"agree": 4, "disagree": 0}, "on_each_pair's_order": {"agree": 5, "disagree": 0, "too_close_to_tell": 1}, "mean_difference": -0.315, "mean_absolute_difference_as_percent_of_the_mean_size": 30.4, "mean_absolute_difference_in_changes_between_members_as_percent_of_their_mean_size": 21.5}, "CCSD(T) against ωB97M-V": {"on_each_member's_sign": {"agree": 4, "disagree": 0}, "on_each_pair's_order": {"agree": 6, "disagree": 0}, "mean_difference": 0.468, "mean_absolute_difference_as_percent_of_the_mean_size": 45.1, "mean_absolute_difference_in_changes_between_members_as_percent_of_their_mean_size": 11.1}}}]}